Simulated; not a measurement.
{"formula": "CoCrO4", "space_group": "Cmcm", "property": "altermagnetism and spin splitting", "method": {"name": "r²SCAN+U (U = 2.3 eV on Co and 1 eV on Cr)", "program": "dft", "known_error": "Its classing of a given order agreed with a second analysis for all 137 antiferromagnets in our tests, so it is as sure as the calculated order and structure."}, "notes": ["The remaining notes are on the crystal's structure and ground state.", "In our tests on oxides, the gap in r²SCAN with a U missed measured ones by 0.5 eV on average, and was about as often too wide as too narrow.", "r²SCAN+U can choose the wrong magnetic order, or give one to a crystal that really has none."], "values": {"is_altermagnet": false, "largest_spin_moment_within_a_sphere_μB": 2.58, "best_other_order_less_best_altermagnet_meV_per_magnetic_atom": -1.3}, "structure": {"cell": {"a": 5.504, "b": 8.248, "c": 6.287}, "sites": [["Co", "4a", 0, 0, 0], ["Cr", "4c", 0, 0.3593, 0.25], ["O", "8f", 0, 0.2457, 0.042], ["O", "8g", 0.2527, 0.4756, 0.25]], "relaxed_in": "r²SCAN+U (U = 2.3 eV on Co and 1 eV on Cr)", "starting_structure": "a measured one from the Crystallography Open Database"}, "ground_state": {"method": "r²SCAN+U", "program": "dft", "energy_above_hull_meV_per_atom": 0, "magnetic_order": "antiferromagnetic"}, "notes_on_the_results": {"notes": ["In the calculated order, spins are opposed in all of the Co–Co pairs at 3.14 Å. The real crystal's pattern can be another.", "It isn't an altermagnet, since a translation takes one spin's atoms to the other's, which makes the two spins' bands the same at every k-point. Of the orders that were searched, the best altermagnet lies 1.3 meV per Co higher. That compares the best order of each sort on the structure and k-points of the search's rougher runs, and so leaves out what each gains by relaxing."]}}